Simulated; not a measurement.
{"formula": "C10H9N3O2S2", "space_group": "P-1", "property": "Bader charges", "method": {"name": "r²SCAN+rVV10, with Bader's analysis of the density", "program": "our DFT code", "known_error": "In our tests on over 100 crystals, our DFT code's and VASP's mean charges of an element differed by 0.01 e in the median, and by about 0.3 e at most, in perchlorates, where our DFT code's match a calculation with all the electrons."}, "notes": ["Sites are numbered by element in the order of the structure's list, and are given only where an element's atoms differ by 0.05 e or more.", "A Bader charge is not an oxidation state: in a salt it's usually smaller, and in an alloy it also counts how the atoms share the space.", "Our own script averages the atoms' charges, and gives any maximum of the density on a bond between two like atoms of a non-metal or metalloid to those atoms."], "caution": "The crystal's structure or ground state is in some doubt; see the notes after the results.", "structure": {"cell": {"a": 6.07, "b": 7.927, "c": 11.885, "alpha": 82.62, "beta": 76.42, "gamma": 89.75}, "sites": [["C", "2i", 0.0108, 0.3252, 0.1551], ["C", "2i", 0.1458, 0.2608, 0.6827], ["C", "2i", 0.2363, 0.8592, 0.5624], ["C", "2i", 0.24, 0.7036, 0.9779], ["C", "2i", 0.2626, 0.9913, 0.627], ["C", "2i", 0.2842, 0.1791, 0.2321], ["C", "2i", 0.3663, 0.7164, 0.5644], ["C", "2i", 0.4222, 0.9788, 0.6931], ["C", "2i", 0.4432, 0.167, 0.3034], ["C", "2i", 0.4724, 0.2996, 0.3686], ["H", "2i", 0.0239, 0.3546, 0.6639], ["H", "2i", 0.1056, 0.2178, 0.7767], ["H", "2i", 0.1104, 0.871, 0.5107], ["H", "2i", 0.2691, 0.0712, 0.185], ["H", "2i", 0.2499, 0.43, 0.3124], ["H", "2i", 0.3169, 0.3176, 0.6554], ["H", "2i", 0.3436, 0.615, 0.5148], ["H", "2i", 0.3868, 0.4787, 0.9225], ["H", "2i", 0.4486, 0.0783, 0.7435], ["O", "2i", 0.1224, 0.1243, 0.6188], ["O", "2i", 0.3516, 0.4413, 0.3664], ["N", "2i", 0.1327, 0.5517, 0.8431], ["N", "2i", 0.161, 0.3136, 0.2233], ["N", "2i", 0.267, 0.5706, 0.9163], ["S", "2i", 0.0143, 0.8184, 0.9439], ["S", "2i", 0.3931, 0.75, 0.0699]], "relaxed_in": "r²SCAN+rVV10", "starting_structure": "a measured one from the Crystallography Open Database"}, "values": {"mean_charges_e": {"C": 0.33, "H": 0.18, "O": -1.19, "N": -0.97, "S": 0.15}, "charges_of_unlike_sites_e": {"C1": 1.08, "C2": 0.46, "C3": -0.02, "C4": 0.06, "C5": 0.53, "C6": 0.63, "C7": 0.0, "C8": -0.02, "C9": 0.02, "C10": 0.6, "H1": 0.05, "H2": 0.04, "H3": 0.11, "H4": 0.09, "H5": 0.63, "H6": 0.05, "H7": 0.1, "H8": 0.5, "H9": 0.07, "N1": -0.7, "N2": -1.35, "N3": -0.85, "S1": 0.26, "S2": 0.04}, "mean_basin_volumes_Å3": {"C": 9.0, "H": 5.6, "O": 16.1, "N": 13.2, "S": 28.7}}, "ground_state": {"method": "r²SCAN+rVV10", "program": "our DFT code", "energy_above_hull_meV_per_atom": 275, "magnetic_order": "none"}, "notes_on_the_results": {"notes": ["The basins leave out 2% of the cell, where the density is under 0.001 electrons per bohr³.", "The remaining notes are on the crystal's structure and ground state.", "Its volume ends 6% smaller than in the measured structure from which it began. The calculation leaves out thermal and zero-point expansion.", "In our tests on crystals of molecules, so narrow a gap in r²SCAN+rVV10 was typically 25 to 40% narrower than HSE06's, which may itself be too narrow."]}, "run_times": {"this_property": ["Our DFT code, r²SCAN+rVV10 single point with Bader charges (52 atoms, 72 k-points): 39 s on 16 vCPUs (AMD EPYC)."]}}